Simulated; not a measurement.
{"formula": "ZrC5H5Br3", "space_group": "P-1", "property": "refractive index and optical absorption", "method": {"name": "r²SCAN+rVV10 by independent particles, moved to HSE06's gap, without excitons, local fields, phonons or spin–orbit coupling", "program": "dft", "known_error": "In our tests on 54 crystals with direct gaps over 1.2 eV, it missed the refractive index measured below the gap by 3% on average, while Abbe numbers were about a quarter too high, and absorption near the edge was often only half the measured."}, "notes": ["Local fields would lower the index and the absorption most for light polarised perpendicular to its chains.", "The onsets share the error of HSE06's gap. In our tests on 150 semiconductors to which it gave 1 to 4 eV, HSE06 missed the measured gap by 0.3 eV on average, and was up to about 1 eV too narrow in ionic ones.", "Coordinates of k are in the reciprocal axes of the conventional cell.", "The remaining notes are on the crystal's structure and ground state.", "The gap in r²SCAN+rVV10 is typically 20 to 30% too narrow, by our tests."], "values": {"refractive_index_at_long_wavelengths": 2.0, "electronic_permittivity": 3.99, "refractive_index_at_589_nm": 2.07, "refractive_index_at_589_nm_by_polarisation": {"at 45° from b": 2.03, "at 25° from a": 2.08, "at 43° from c": 2.09}, "birefringence_at_long_wavelengths": 0.051, "birefringence_at_589_nm": 0.064, "abbe_number": 18, "onset_of_direct_absorption_at_1_per_μm_eV": 3.5, "onset_above_band_gap_eV": 0.15, "onset_of_direct_absorption_at_10_per_μm_eV": 4.06, "direct_absorption_at_589_nm_per_μm": 0, "efficiency_of_an_ideal_solar_cell_0.5_μm_thick_by_direct_absorption_percent": 1.3}, "structure": {"cell": {"a": 6.6, "b": 7.124, "c": 9.042, "alpha": 100.47, "beta": 92.26, "gamma": 102.87}, "sites": [["Zr", "2i", 0.2199, 0.4265, 0.3356], ["C", "2i", 0.0645, 0.8766, 0.7606], ["C", "2i", 0.083, 0.2945, 0.0643], ["C", "2i", 0.0909, 0.7377, 0.8496], ["C", "2i", 0.1262, 0.0724, 0.2092], ["C", "2i", 0.2188, 0.1796, 0.1022], ["H", "2i", 0.1105, 0.3907, 0.9843], ["H", "2i", 0.1719, 0.9346, 0.6843], ["H", "2i", 0.1913, 0.9702, 0.2593], ["H", "2i", 0.2219, 0.6703, 0.8517], ["H", "2i", 0.3673, 0.1755, 0.0572], ["Br", "2i", 0.0425, 0.322, 0.5987], ["Br", "2i", 0.4357, 0.6779, 0.1919], ["Br", "2i", 0.4684, 0.7241, 0.5783]], "relaxed_in": "r²SCAN+rVV10", "starting_structure": "a measured one from the Crystallography Open Database"}, "ground_state": {"method": "r²SCAN+rVV10", "program": "dft", "energy_above_hull_meV_per_atom": 88, "magnetic_order": "none"}, "notes_on_the_results": {"notes": ["Every transition is moved up by 0.78 eV, which makes the least direct gap 3.44 eV, as in HSE06. The band gap in HSE06 is 3.35 eV, and without phonons nothing is absorbed between the two.", "The transition across r²SCAN+rVV10's least direct gap, at the zone-boundary point k = (0, 0.5, −0.5), is forbidden or nearly so: its Kane energy 2|p|²/m is under 0.01 eV. The first transition at that point whose mean Kane energy is 1 eV or more lies 2.07 eV higher.", "Some polarisation reaches 1 per μm at 3.47 eV, and at 3.73 eV all of them do, a spread of 0.25 eV. The first polarisation lies at 28° from c and the last at 46° from b, 89° apart.", "Up to 10 eV, the mean ε₂, smoothed, has peaks of 3.7 at 5.4 eV, 3.9 at 6.4 eV and 5.0 at 7.6 eV."]}, "run_times": {"this_property": ["HSE06 single point with band energies (28 atoms, 30 k-points, bands at 7 k-points): 33 s on 32 vCPUs (AMD EPYC).", "r²SCAN+rVV10 single point with independent-particle optics, 2 runs (28 atoms, 48 k-points): 26 s (1 k-point for the optics, 55 empty bands) and 2.6 min (96 empty bands) on 16 vCPUs (AMD EPYC).", "Together these used 66 vCPU-minutes."]}}